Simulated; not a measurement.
{"formula": "CuGaO2", "space_group": "R-3m", "property": "self-trapping of a carrier as a small polaron", "of": {"carrier": "hole"}, "method": {"name": "r²SCAN supercell at one k-point, searched from several distortions in PBEsol, with the carrier's self-interaction avoided by taking its energy from an orbital of the distorted, neutral cell and its forces from a run with a twentieth of it", "program": "VASP 6.6.1, with our DFT code for the permittivities", "known_error": "In 34 cases in oxides and halides, of which only three were free holes, it agreed with measurement on whether a carrier traps itself."}, "notes": ["A starting distortion around a single atom was calculated for Cu and O, and for no other element.", "The remaining notes are on the crystal's structure and ground state.", "r²SCAN puts Cu's and Ag's filled d levels too high, so such a compound's gap is typically 0.8 to 1.5 eV too narrow, and can close."], "values": {"trapping_energy_eV": 0.0}, "structure": {"cell": {"a": 2.966, "c": 17.149}, "sites": [["Cu", "3a", 0, 0, 0], ["Ga", "3b", 0, 0, 0.5], ["O", "6c", 0, 0, 0.1079]], "relaxed_in": "r²SCAN", "starting_structure": "a calculated one from the Materials Project"}, "ground_state": {"method": "r²SCAN", "program": "our DFT code", "energy_above_hull_meV_per_atom": 0, "magnetic_order": "none"}, "notes_on_the_results": {"notes": ["The supercell has 80 atoms, and its images lie 10.3 Å apart. In that cell, at one mean-value k-point, away from Γ, VASP relaxed five starting distortions with PBEsol, in which none bound the hole, and then the likeliest of them with r²SCAN. In r²SCAN, at that k-point, the undistorted cell's highest filled orbital is 88% on Cu and 12% on O, counting only what lies within spheres about the atoms.", "No self-trapped hole was found. From the likeliest starting structure it spread too far to count as localised in both functionals, even when the forces that it exerts on the atoms were artificially increased. So the trapping energy is given as 0. A large polaron, wider than the cell, isn't ruled out."]}, "run_times": {"this_property": ["Our DFT code, r²SCAN single point (4 atoms, 256 k-points): 2 s on 4 vCPUs (AMD EPYC).", "Our DFT code, r²SCAN DFPT Γ-point phonons, permittivity and Born charges with their ground state (4 atoms, 432 k-points, further k-points of its own for the field's response): 21 s on 4 vCPUs (AMD EPYC)."]}}